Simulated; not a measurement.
{"material": "amorphous Zn₄₆In₂₀Ga₁₇Si₁₇ oxide", "nominal_atomic_percent": {"Ga": 7.22, "In": 8.49, "O": 57.54, "Si": 7.22, "Zn": 19.53}, "how_its_cells_were_made": "The learned potential PET-MAD-S 1.6 cooled 6 melts of about 102 atoms (starting temperature 2900 to 3500 K) at 63 to 77 K/ps, with its pressure corrected to DFT's, to 45% of their starting temperature, and then to 300 K in a few ps. VASP, in r²SCAN+rVV10 without spin, then relaxed each glass's atoms and volume at 0 K. Springs kept the hot anions from pairing. So fast a quench leaves more disorder than a real glass has, and the composition may really crystallise or unmix.", "cell": "Number 3 of 6. One cell's values scatter about the glass's.", "atoms_in_the_cell": {"Ga": 7, "In": 9, "O": 58, "Si": 7, "Zn": 20}, "structure": {"method": "A learned potential's quench, last relaxed in r²SCAN+rVV10 by our DFT code.", "cubic_cell_side_angstrom": 10.981, "positions_angstrom": {"Ga": [[3.27, 9.21, 10.29], [7.84, 9.05, 8.7], [4.12, 4.94, 7.94], [4.67, 6.11, 4.01], [4.76, 9.21, 4.41], [4.15, 5.0, 0.86], [7.65, 10.37, 3.6]], "In": [[7.64, 6.99, 3.96], [9.89, 8.97, 5.96], [9.25, 2.33, 1.38], [1.96, 4.25, 4.66], [10.83, 0.41, 3.69], [6.05, 7.45, 0.52], [3.59, 1.85, 9.8], [6.81, 4.08, 10.45], [1.71, 8.01, 4.79]], "O": [[3.67, 0.92, 2.09], [4.59, 6.34, 2.12], [1.88, 2.2, 5.52], [10.47, 2.37, 8.26], [8.42, 8.94, 4.49], [5.32, 2.36, 3.47], [3.09, 6.36, 8.55], [10.04, 6.2, 1.1], [7.82, 10.88, 9.13], [7.5, 7.56, 1.98], [5.62, 5.47, 7.08], [5.62, 7.58, 4.75], [4.13, 8.77, 8.7], [5.47, 5.64, 10.68], [7.62, 3.51, 1.31], [6.64, 8.92, 7.36], [7.54, 8.13, 10.22], [0.13, 7.29, 5.95], [2.99, 10.95, 10.51], [2.91, 4.13, 6.78], [8.93, 0.16, 2.49], [4.65, 8.95, 0.64], [0.65, 10.56, 1.88], [3.2, 8.81, 3.53], [8.32, 3.02, 4.05], [10.97, 4.19, 5.55], [4.62, 10.46, 5.69], [4.79, 3.54, 9.04], [8.06, 6.27, 5.98], [2.92, 6.04, 4.46], [1.64, 8.48, 8.76], [9.45, 5.88, 3.65], [9.52, 8.92, 7.98], [1.91, 2.31, 0.07], [10.86, 2.28, 2.73], [7.26, 0.7, 4.91], [5.31, 0.68, 8.8], [0.64, 4.86, 2.85], [10.57, 3.85, 0.16], [6.25, 5.12, 4.09], [4.54, 2.17, 6.37], [4.68, 3.22, 1.05], [5.92, 10.02, 3.14], [2.24, 7.99, 0.33], [9.73, 1.35, 5.5], [3.07, 8.09, 6.39], [10.3, 8.86, 0.02], [10.95, 6.15, 9.66], [0.45, 9.9, 4.94], [2.86, 3.37, 2.91], [7.49, 2.8, 6.49], [7.25, 2.3, 9.42], [2.44, 5.08, 0.4], [8.49, 5.24, 10.08], [0.5, 7.54, 2.89], [9.86, 1.2, 10.75], [2.45, 1.82, 8.09], [6.34, 0.61, 0.36]], "Si": [[4.1, 2.45, 2.4], [6.62, 0.79, 9.8], [2.97, 2.47, 6.72], [8.23, 1.95, 5.28], [10.68, 6.16, 2.63], [2.91, 7.9, 7.94], [9.98, 5.28, 10.65]], "Zn": [[10.12, 3.74, 3.85], [0.44, 2.41, 9.87], [9.95, 5.81, 5.84], [5.26, 1.09, 4.91], [0.77, 8.7, 1.37], [1.41, 3.72, 1.4], [0.13, 2.43, 6.51], [1.84, 6.35, 10.14], [9.09, 1.37, 8.91], [8.85, 7.84, 0.67], [6.96, 4.61, 5.93], [5.92, 2.46, 7.71], [10.79, 8.12, 9.17], [6.74, 3.6, 2.98], [5.11, 10.68, 1.49], [9.9, 10.57, 0.76], [6.33, 7.2, 6.74], [2.0, 0.62, 1.08], [3.39, 7.89, 1.9], [5.05, 10.07, 7.5]]}}, "density": {"method": "The volume that VASP's r²SCAN+rVV10 gave after the learned potential's quench.", "known_error": "It was 4% from the measured density (root mean square) in 45 oxide glasses and dense films.", "g_per_cm3": 4.96}, "thermal_conductivity": {"method": "Calculated by the harmonic theory of Allen and Feldman, in r²SCAN+rVV10 without spin, by our plane-wave PAW DFT code. That relaxed the cell's atoms again at its volume, to 0.003 eV/Å, and found its force constants by perturbation theory, at 500 eV and Γ. They were interpolated to 4×4×4 wavevectors, with the long-ranged forces of the Born charges. A mode's diffusivity sums its couplings to the others by the heat flux, and we gave that sum's delta function a Gaussian's standard deviation of 1 meV, which is four spacings of the lower half of the modes. The modes have Bose–Einstein statistics, and the structure is frozen at every temperature. Anharmonicity, the long free paths of sound waves, any electrons' heat and a film's interfaces are left out.", "known_error": "It usually reads low, and it failed its check on films. For about 55 bulk oxide glasses at room temperature, it gave a median 0.8 of the measured value, and 0.65 to 1.1 for eight in ten. About a quarter of those were measured as diffusivities, which we multiplied by our own heat capacities. For 19 oxide and nitride films the median was 0.8 too, but that range was 0.5 to 1.6, and it predicted the changes between one laboratory's films no better than assuming none. In–Zn and In–Ga–Zn oxides read 0.45 to 0.75, and no oxide of Hf or Zr could be checked. Other temperatures are nearly unchecked, and the cold values can be much lower still, as Si₃N₄'s was at 100 K.", "at_300_k_w_per_m_k": 0.611, "along_x_y_and_z_at_300_k_w_per_m_k": [0.616, 0.643, 0.575], "by_temperature_w_per_m_k": {"100 K": 0.396, "150 K": 0.489, "200 K": 0.546, "250 K": 0.584, "300 K": 0.611, "400 K": 0.645, "500 K": 0.664, "600 K": 0.676}}, "dielectric_response": {"method": "Perturbation theory in r²SCAN+rVV10 by our DFT code, on a shifted 2×2×2 mesh, with the ions' part from the harmonic modes at Γ. One soft mode can dominate that part in a cell.", "known_error": "These weren't themselves checked against measurements. In 356 oxide cells both constants were a median 2% above those of a method in VASP, whose static constant erred by about 25% against measured oxides. That one was 1.6 to 1.8 times too high for five of nine films with much La or Zr, and only 0.4 to 0.6 of the four highest measured constants, those of Nb₂O₅, SrTa₂O₆, LaLuO₃ and a bismuth borate.", "electronic_dielectric_constant": 3.46, "static_dielectric_constant": 9.92, "mean_born_charges_e": {"Ga": 2.8, "In": 3.13, "O": -1.9, "Si": 3.06, "Zn": 2.06}}, "run_times": ["r²SCAN+rVV10 relaxation, perturbation theory with a field and Allen–Feldman sums in our DFT code (101 atoms): 663 s on 16 vCPUs (AMD EPYC)."]}